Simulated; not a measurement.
{"what": "The passage of one Al atom through monolayer 1T-PtSe₂ with one Pt vacancy.", "series": ["Metals through monolayer 1T-PtSe₂ with one Pt vacancy (the metal changes)", "Al through openings in monolayer 1T-PtSe₂ (the opening changes)", "Al through sheets with one metal vacancy (the sheet changes)"], "method": "Plane-wave PAW DFT in our DFT code, with a smooth cutoff about 570 eV, Gaussian smearing of 0.01 eV, a dipole correction and a search for lower electronic states at each minimum and top. Structures, and every value that names no other method, are from r²SCAN+rVV10 on Γ alone, at its own lattice constant. The values of HSE06+rVV10, rev-vdW-DF2, RPBE are single points at those structures, and not their own minima or saddles. HSE06's rVV10 has our DFT code's own fitted damping. RPBE has no dispersion. Each value under energies includes the change that r²SCAN+rVV10 gave on a Γ-centred 3×3 k-mesh. The periodic cell is neutral, with one guest, and the sheet free-standing, with no substrate, metal film or field. Energies are static, with no zero-point or thermal terms, and with collinear spin and no spin–orbit coupling.", "search": "The learned potential PET-MAD-S 1.6 proposed the structures: it dropped the atom on up to ten spots of each face (or of one, where they're alike) and put it at 16 random places in the sheet, all within 2.7 Å of the defect's middle, and relaxed 3 ways through, of which 1 had its minima relaxed in DFT. The minima and tops given here were then relaxed in r²SCAN+rVV10, with every atom free and the cell fixed, the tops by a climbing elastic band. The atom was also dropped into the widest channel in r²SCAN+rVV10 itself. The path is the lowest over all those hops, which may be joined through copies by symmetry. Hops that looked far lower than the highest weren't climbed. No path was tried on which the atom stays behind in place of one of the sheet's, so a lower route may exist. In the empty opening one Se has moved into the Pt site. If no minimum had that Se back and the guest on that site, one was started so.", "lab_check": "The barriers are unchecked, as we found no measured one for a metal's passage through a known opening. Against related measurements, mostly on supported sheets or bulk crystals, r²SCAN+rVV10 missed two of our marks. Taking a top under the free atom's energy plus 0.3 eV as passable, it gave 4 of 5 reported outcomes (3 of them inferred with DFT's help), but not the only one that was blocked, Au at bilayer silica. For K on graphene it gave a binding 46% (0.46 eV) stronger, and a height just over 7% lower, than those on graphite, against marks of 25% and 7%. It met our marks on 6 bond lengths in graphene's holes (1.2% off on average; 4 are EXAFS fits of N-doped carbon powders) and on adatoms' sites and magnetism (5 of 6 right, but not Co's site).", "known_errors": "The search can miss a lower path or minimum. A second one, with other random starts and twice the effort, moved 5 of 58 random cases' barriers by over 0.1 eV: one down by 0.4 eV (53%), and four up by 8 to 14%. Another learned potential led DFT to a barrier over 0.1 eV lower in 2 of 27 (by 4 to 5%), and to such a deeper minimum in 1 of 28 (by 7% of its binding). Cells about twice as large moved 10 barriers by 0.05 eV on average (1.5% of their mean, but 45% of the smallest), and their binding energies by up to 7%, though the cases that depend most on the k-mesh weren't among them. In 4 cases VASP, on the same structures, differed by up to 0.02 eV in the barrier (at most 8%) and up to 0.13 eV in the binding energy (29% of that one).", "definitions": "A minimum counts if the guest has pulled none of the sheet's atoms from its place and lies within 3.5 Å of the defect's axis, or else only where no other was found. A landing is the lowest such one that an atom dropped from that side relaxed into, which can lie within the sheet, or at which the proposed paths stopped at over 1.8 Å from the middle on that side, if the way from there has the same top. A barrier is the path's top over that landing, so it leaves out the energy to get away again afterwards. The binding energy is the free atom's and the empty sheet's, less that of the deepest minimum that counts, which needn't lie on the path. A height is over the sheet's middle plane, as that lies about the atom. The solid metal is fcc Al. Here the atoms also count as in their places if all are within 1 Å of their sites in the perfect lattice, though moves and changed bonds count from the rebuilt empty opening.", "empty_sheet": {"cell": "Se32Pt15", "unstrained_lattice_constant_A": 3.684, "faces_are_alike": false, "widest_straight_channel_radius_to_the_nuclei_A": 1.81, "cell_moment_muB": {"r²SCAN+rVV10": 0.0, "HSE06+rVV10": 0.0, "rev-vdW-DF2": 0.0, "RPBE": 0.0}, "highest_filled_and_lowest_empty_level_from_the_upper_vacuum_eV": {"r²SCAN+rVV10": [-5.44, -4.6], "HSE06+rVV10": [-5.63, -4.49]}, "about": "This is the lowest form that was found from starts near the plain cut. One whose atoms have hopped to other sites could be lower.", "largest_move_as_the_opening_relaxed_A": 2.25, "rebuilt": "Its lowest form that was found, which is used here, has moved one Se from a height of -1.3 to -0.2 Å."}, "free_atom_moment_muB": {"r²SCAN+rVV10": 1.0, "HSE06+rVV10": 1.0, "rev-vdW-DF2": 1.0, "RPBE": 1.0}, "outcome": "A trap lies on the path, out of which the atom has to climb about 4.2 eV in r²SCAN+rVV10, more than the barrier from above. On the way from below the atom meets a trap, out of which it has to climb about 5.0 eV in r²SCAN+rVV10, more than the barrier from that side.", "energies": {"barrier_from_above_eV": {"r²SCAN+rVV10": 0.25, "HSE06+rVV10": 0.22, "rev-vdW-DF2": 0.21, "RPBE": 0.23}, "binding_energy_eV": {"r²SCAN+rVV10": 7.82, "HSE06+rVV10": 7.96, "rev-vdW-DF2": 6.96, "RPBE": 6.6}, "top_over_the_free_atom_eV": {"r²SCAN+rVV10": -2.4, "HSE06+rVV10": -2.47, "rev-vdW-DF2": -2.25, "RPBE": -1.81}, "top_over_the_deepest_minimum_eV": {"r²SCAN+rVV10": 5.42, "HSE06+rVV10": 5.49, "rev-vdW-DF2": 4.71, "RPBE": 4.78}, "deepest_minimum_over_the_solid_metal_eV": {"r²SCAN+rVV10": -4.08}, "top_over_the_solid_metal_eV": {"r²SCAN+rVV10": 1.33}}, "landing_from_above": {"height_A": 2.81, "nearest_neighbours_A": {"Se": [2.45, 2.54], "Pt": [2.81]}, "guest_hirshfeld_moment_muB": 0.01, "guest_bader_charge_e": 1.2, "sheet_bonds_opened": ["Se–Se from 2.61 to 3.23 Å"], "largest_move_of_a_sheet_atom_A": 0.44, "cell_moment_muB": {"r²SCAN+rVV10": 1.0, "HSE06+rVV10": 1.0, "rev-vdW-DF2": 1.0, "RPBE": 1.0}, "highest_filled_and_lowest_empty_level_from_the_upper_vacuum_eV": {"r²SCAN+rVV10": [-4.87, -4.59], "HSE06+rVV10": [-5.16, -4.52]}}, "landing_from_below": {"height_A": -0.55, "nearest_neighbours_A": {"Se": [2.45, 2.56, 2.57]}, "guest_hirshfeld_moment_muB": 0.03, "guest_bader_charge_e": 1.79, "sheet_bonds_opened": ["Se–Se from 2.68 to 3.75 Å", "Se–Se from 2.68 to 3.76 Å"], "largest_move_of_a_sheet_atom_A": 2.0, "cell_moment_muB": {"r²SCAN+rVV10": 1.0, "HSE06+rVV10": 1.0, "rev-vdW-DF2": 1.0, "RPBE": 1.0}, "highest_filled_and_lowest_empty_level_from_the_upper_vacuum_eV": {"r²SCAN+rVV10": [-5.13, -4.71], "HSE06+rVV10": [-5.39, -4.6]}}, "deepest_minimum": {"height_A": -0.0, "nearest_neighbours_A": {"Se": [2.55, 2.55, 2.57, 2.58, 2.59, 2.59]}, "guest_hirshfeld_moment_muB": 0.01, "guest_bader_charge_e": 2.21, "sheet_bonds_opened": ["Se–Se from 2.60 to 3.51 Å", "Se–Se from 2.61 to 5.18 Å", "Se–Se from 2.68 to 3.76 Å", "Se–Se from 2.68 to 3.76 Å", "Se–Se from 2.60 to 3.54 Å"], "sheet_bonds_made": ["Pt–Se from 3.55 to 2.50 Å", "Pt–Se from 3.55 to 2.51 Å"], "largest_move_of_a_sheet_atom_A": 2.34, "cell_moment_muB": {"r²SCAN+rVV10": 1.0, "HSE06+rVV10": 1.0, "rev-vdW-DF2": 1.0, "RPBE": 1.0}, "highest_filled_and_lowest_empty_level_from_the_upper_vacuum_eV": {"r²SCAN+rVV10": [-5.91, -5.84], "HSE06+rVV10": [-6.11, -5.87]}}, "top_of_the_path": {"height_A": 2.99, "nearest_neighbours_A": {"Se": [2.38, 2.6]}, "guest_hirshfeld_moment_muB": 0.03, "guest_bader_charge_e": 1.06, "sheet_bonds_opened": ["Se–Se from 2.61 to 3.29 Å"], "largest_move_of_a_sheet_atom_A": 0.51, "cell_moment_muB": {"r²SCAN+rVV10": 1.0, "HSE06+rVV10": 1.0, "rev-vdW-DF2": 1.0, "RPBE": 1.0}, "highest_filled_and_lowest_empty_level_from_the_upper_vacuum_eV": {"r²SCAN+rVV10": [-4.82, -4.54], "HSE06+rVV10": [-5.08, -4.46]}, "energy_of_bending_the_sheet_alone_eV": 0.31}, "path": {"about": "From above to below, in r²SCAN+rVV10, without the finer mesh. Energies count from the landing from above, and the images' include the smearing's entropy.", "steps": [{"minimum_eV": 0.0, "height_A": 2.81, "nearest_neighbours_A": {"Se": [2.45, 2.54], "Pt": [2.81]}}, {"hop": "climbed", "top_eV": 0.29, "images_height_A": [2.81, 2.99, 2.68, 2.03, 1.24, 0.75, 0.35, 0.28, -0.0], "images_eV": [0.0, 0.29, -0.03, -0.56, -1.29, -1.63, -2.9, -4.31, -4.76], "images_cell_moment_muB": [1.0, 1.0, 1.0, 1.0, 1.0, 1.0, 1.0, 1.0, 1.0]}, {"minimum_eV": -4.76, "height_A": -0.0, "nearest_neighbours_A": {"Se": [2.55, 2.55, 2.57, 2.58, 2.59, 2.59]}}, {"hop": "climbed", "top_eV": -1.36, "images_height_A": [-0.0, 0.53, 1.26, 0.54, 0.15, 0.19, 0.14, -0.3, -0.9], "images_eV": [-4.76, -3.8, -3.12, -3.15, -2.46, -2.37, -1.36, -1.4, -1.48], "images_cell_moment_muB": [1.0, 1.0, 1.0, 1.0, 1.0, 1.0, 1.0, 1.0, 1.0]}, {"minimum_eV": -1.48, "height_A": -0.9, "nearest_neighbours_A": {"Pt": [2.33, 2.33], "Se": [2.42]}}, {"hop": "climbed", "top_eV": -0.55, "images_height_A": [-0.9, -1.13, -0.83, -0.42, -0.55], "images_eV": [-1.48, -0.58, -0.55, -1.11, -1.65], "images_cell_moment_muB": [1.0, 1.0, 1.0, 1.0, 1.0]}, {"minimum_eV": -1.65, "height_A": -0.55, "nearest_neighbours_A": {"Se": [2.45, 2.56, 2.57]}}], "crosses_this_far_from_the_axis_A": 0.0}, "structures": {"about": "Cartesian positions in Å, from r²SCAN+rVV10, of the guest and of 24 of the sheet's atoms about its way.", "cell": [[14.737, 0.0, 0.0], [-7.368, 12.763, 0.0], [0.0, 0.0, 17.0]], "empty": ["Se 1.89 -1.15 1.36", "Se 0.00 -0.21 -0.15", "Pt -1.84 3.14 -0.05", "Se 0.00 2.02 1.21", "Se -1.96 1.08 -1.46", "Se -1.82 5.26 1.28", "Pt 1.82 -3.24 0.06", "Pt 3.67 -0.04 -0.03", "Se 5.50 -1.11 1.29", "Se 3.62 -2.17 -1.35", "Pt 1.84 3.14 -0.05", "Se 3.67 2.09 1.30", "Se 1.96 1.08 -1.46", "Pt 0.00 6.35 -0.06", "Se 1.82 5.26 1.28", "Se 0.00 4.22 -1.39", "Pt 5.52 3.15 -0.02", "Se 5.51 1.01 -1.34", "Se 3.68 4.21 -1.35", "Pt -3.67 -0.04 -0.03", "Se -1.89 -1.15 1.36", "Se -3.67 2.09 1.30", "Pt -1.82 -3.24 0.06", "Se 0.00 -4.28 1.34"], "landing_from_above": ["Al 1.81 3.28 2.86", "Se 1.86 -1.20 1.26", "Se 0.00 -0.31 -0.39", "Pt -1.83 3.18 0.05", "Se -0.01 2.24 1.59", "Se -1.89 1.13 -1.39", "Se -1.87 5.34 1.31", "Pt 1.86 -3.28 -0.03", "Pt 3.64 -0.06 -0.07", "Se 5.48 -1.12 1.26", "Se 3.64 -2.19 -1.43", "Pt 1.85 3.15 0.05", "Se 3.71 2.04 1.38", "Se 1.93 1.15 -1.43", "Pt -0.03 6.37 -0.05", "Se 1.81 5.34 1.37", "Se 0.01 4.20 -1.29", "Pt 5.53 3.16 0.01", "Se 5.50 1.03 -1.33", "Se 3.67 4.20 -1.31", "Pt -3.64 -0.05 -0.04", "Se -1.83 -1.18 1.27", "Se -3.68 2.07 1.33", "Pt -1.83 -3.28 0.00", "Se 0.02 -4.30 1.26"], "landing_from_below": ["Al 0.01 -0.77 -0.49", "Se 2.33 -1.34 1.62", "Se 0.00 -0.01 1.84", "Pt -1.82 3.09 -0.05", "Se 0.00 2.46 1.56", "Se -1.81 0.84 -1.33", "Se -1.88 5.28 1.16", "Pt 1.78 -3.10 -0.02", "Pt 3.73 -0.06 0.00", "Se 5.60 -1.13 1.23", "Se 3.64 -2.14 -1.38", "Pt 1.82 3.09 -0.04", "Se 3.71 2.09 1.27", "Se 1.82 0.85 -1.34", "Pt 0.00 6.32 -0.14", "Se 1.88 5.28 1.16", "Se 0.00 4.13 -1.41", "Pt 5.53 3.16 -0.10", "Se 5.48 1.03 -1.43", "Se 3.65 4.15 -1.43", "Pt -3.73 -0.07 0.00", "Se -2.32 -1.34 1.62", "Se -3.71 2.09 1.27", "Pt -1.78 -3.11 -0.02", "Se 0.00 -4.23 1.26"], "deepest_minimum": ["Al 0.00 0.00 0.00", "Se 1.87 -1.07 1.36", "Se 0.01 -2.18 -1.40", "Pt -1.84 3.17 0.02", "Se -0.01 2.18 1.40", "Se -1.87 1.07 -1.37", "Se -1.84 5.31 1.34", "Pt 1.84 -3.18 -0.02", "Pt 3.67 0.00 -0.01", "Se 5.51 -1.06 1.32", "Se 3.69 -2.13 -1.34", "Pt 1.83 3.17 0.01", "Se 3.67 2.12 1.32", "Se 1.89 1.08 -1.39", "Pt 0.00 6.37 0.00", "Se 1.84 5.31 1.33", "Se 0.00 4.23 -1.32", "Pt 5.52 3.19 0.00", "Se 5.52 1.06 -1.33", "Se 3.67 4.24 -1.33", "Pt -3.67 0.00 0.01", "Se -1.89 -1.08 1.39", "Se -3.69 2.13 1.34", "Pt -1.83 -3.17 -0.01", "Se 0.00 -4.23 1.32"], "top_of_the_path": ["Al 1.79 2.23 3.06", "Se 1.86 -1.19 1.34", "Se -0.01 -0.30 -0.36", "Pt -1.86 3.18 -0.03", "Se -0.09 2.33 1.61", "Se -1.90 1.10 -1.43", "Se -1.86 5.29 1.30", "Pt 1.84 -3.27 0.02", "Pt 3.65 -0.06 -0.01", "Se 5.50 -1.12 1.28", "Se 3.62 -2.17 -1.34", "Pt 1.84 3.16 0.12", "Se 3.77 2.05 1.38", "Se 1.88 1.11 -1.35", "Pt 0.00 6.35 -0.01", "Se 1.86 5.33 1.37", "Se 0.05 4.20 -1.27", "Pt 5.54 3.16 -0.06", "Se 5.49 1.00 -1.36", "Se 3.62 4.17 -1.31", "Pt -3.66 -0.04 -0.06", "Se -1.89 -1.19 1.29", "Se -3.69 2.08 1.28", "Pt -1.86 -3.27 0.00", "Se -0.01 -4.30 1.28"]}, "run_times": ["relaxation with r²SCAN+rVV10 in our DFT code (3 atoms): 9 s on 8 vCPUs (AMD EPYC).", "starting structures, relaxed by the learned potential PET-MAD-S 1.6 (47 atoms): 36 s on 4 vCPUs (AMD EPYC).", "r²SCAN+rVV10 relaxations in our DFT code, with searches for lower electronic states, 37 runs (47 to 48 atoms): 65 to 945 s each on 16 vCPUs (AMD EPYC, AMD EPYC 9755, Intel Xeon).", "a search for resting places and paths, by the learned potential PET-MAD-S 1.6 (48 atoms): 515 s on 8 vCPUs (AMD EPYC).", "r²SCAN+rVV10 climbing elastic band in our DFT code, with a search for lower electronic states at its top, 3 runs (48 atoms): 1,541 to 1,991 s each on 16 vCPUs (AMD EPYC, Intel Xeon).", "single points in our DFT code, with searches for lower electronic states, by r²SCAN+rVV10, rev-vdW-DF2, RPBE, 6 runs (1 to 48 atoms): 358 to 1,130 s each on 16 vCPUs (AMD EPYC, Intel Xeon).", "HSE06+rVV10 single point in our DFT code, started from r²SCAN+rVV10's, with searches for lower electronic states, 5 runs (1 to 48 atoms): 23 to 75 s each on one H200.", "HSE06+rVV10 single point in our DFT code, started from r²SCAN+rVV10's, with searches for lower electronic states (48 atoms): 36 s on one H100.", "single points in our DFT code, with searches for lower electronic states, by r²SCAN+rVV10 (47 atoms): 119 s on 16 vCPUs (AMD EPYC).", "r²SCAN+rVV10 relaxation of the solid metal in our DFT code (1 atoms): 15 s on 8 vCPUs (AMD EPYC)."]}